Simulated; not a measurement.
{"property": "energy of a planar fault", "host": "SiC", "host_structure": "4H", "fault": "stacking fault (4,1) on (0 0 0 1)", "series": ["The stacking fault (4,1) on (0 0 0 1) in 4H crystals", "Planar faults in 4H-SiC"], "definition": "The energy is the excess over the perfect crystal, for each unit of the fault's area. The fault's numbers are Zhdanov's, counted towards the Si face.", "method": "r²SCAN, with plane waves and PAW, in a periodic cell of 42 atoms with no vacuum, and one fault in its 53 Å. The stacking defines the structure, so none was searched for. The atoms and the cell relaxed along the normal, keeping the threefold symmetry. The plane waves faded out smoothly about a cutoff of 390 eV, with Gaussian smearing of 0.01 eV, and energies are taken to zero width. It was relaxed on 9×9×1 k-points, and its energy is on 15×15×1. The DFT code's search for lower electronic states ran on each final structure, and included magnetic ones. HSE06, PBEsol and LDA repeated it as single points on r²SCAN's structures, at 390, 390 and 390 eV. The structures were scaled by 1.000 for PBEsol and 0.994 for LDA, which brings the pure host to that functional's own volume. HSE06 took the coarser mesh, and its energies add r²SCAN's change from that to the finer one. TASK gave band edges alone. There is no spin–orbit coupling, and no vibration or temperature. Neighbours are listed out to 2.30 Å, or to 1.22 times the nearest one's distance if that is more.", "known_errors": "Against measured intrinsic, I2 and single Shockley faults in 20 semiconductors, the median error was 10% (6 mJ/m²) in r²SCAN, 11% in HSE06, 18% in PBEsol and 29% in LDA. r²SCAN missed by a factor of 1.7 to 4.6 in ZnO, where it was low, and in GaN, InN, BeO, ZnS and ZnSe, where it was high. Other stackings' energies weren't checked. Cells half as long again moved 14 faults' energies by 1.2 mJ/m² (0.5%) on average, and at most by 9 (2.5%).", "fault_energy_mJ_per_m2": {"r2SCAN": 15.5, "HSE06": 17.6, "PBEsol": 23.0, "LDA": 23.1}, "agreement": "The methods agree on the sign. They span 7.6, or 38% of their mean size.", "band_edges": {"about": "These are one-electron levels of the repeated cell, with no exciton. Each shift is from the perfect crystal's edge, aligned by the atoms' potentials midway between faults, and a narrowing over the gap means that the bands overlap. r²SCAN looked for the edges at the crystal's valleys and along lines of the plane's zone, and the other functionals took its best k-points, which are in the cell's first two reciprocal vectors. A share is a level's within 9 Å of a fault's middle, where 33% of the atoms lie. A level that the fault binds weakly or repels depends on the faults' spacing, and on the field that their steps of potential leave between them. A shift away from the gap comes from the repetition, and a lone fault has none. Against 12 measured falls of an exciton's energy at stacking faults, HSE06's narrowing had a median error of 23% (0.03 eV). It was within 15% for six of seven faults in 4H-SiC and 78% too large for the (4,1) fault, and 31 to 52% too small in GaN, ZnO and GaAs. Other boundaries' levels weren't checked. Cells half as long again moved five narrowings by 0.02 eV (14%) on average, and more than doubled 3C-SiC's, which is polar.", "HSE06": {"perfect_gap_eV": 3.139, "narrowing_eV": 0.454, "last_filled_level": {"shift_eV": 0.0, "share_near_a_fault": 0.18, "k_in_the_plane": [0.0, 0.0]}, "first_empty_level": {"shift_eV": -0.454, "share_near_a_fault": 0.98, "k_in_the_plane": [0.5, 0.0]}}, "r2SCAN": {"perfect_gap_eV": 2.607, "narrowing_eV": 0.432, "last_filled_level": {"shift_eV": 0.0, "share_near_a_fault": 0.19, "k_in_the_plane": [0.0, 0.0]}, "first_empty_level": {"shift_eV": -0.432, "share_near_a_fault": 0.98, "k_in_the_plane": [0.5, 0.0]}}, "TASK": {"perfect_gap_eV": 2.961, "narrowing_eV": 0.474, "last_filled_level": {"shift_eV": 0.001, "share_near_a_fault": 0.19, "k_in_the_plane": [0.0, 0.0]}, "first_empty_level": {"shift_eV": -0.473, "share_near_a_fault": 0.98, "k_in_the_plane": [0.5, 0.0]}}, "agreement_on_the_narrowing": "The methods agree on the sign. They span 0.042, or 9% of their mean size."}, "rise_in_an_electron's_potential_energy_across_the_fault_towards_the_cation_face_eV": {"r2SCAN": -0.067, "HSE06": -0.068, "PBEsol": -0.064, "LDA": -0.064}, "at_the_fault_r2SCAN": {"energy_for_each_cell_of_the_plane_meV": 7.9, "area_of_that_cell_ang2": 8.2, "on_the_coarser_mesh_mJ_per_m2": 15.5, "expansion_along_the_normal_ang": -0.003, "layers_by_cubic_or_hexagonal_stacking": "hchchchchccchhchchchc", "nearest_inequivalent_atoms": [{"element": "C", "height_ang": -5.35, "stacking": "hexagonal", "neighbours_ang": "3 Si at 1.883, 1 Si at 1.895", "bader_charge_e": -2.89}, {"element": "Si", "height_ang": -4.72, "stacking": "cubic", "neighbours_ang": "3 C at 1.883, 1 C at 1.889", "bader_charge_e": 2.9}, {"element": "C", "height_ang": -2.84, "stacking": "cubic", "neighbours_ang": "3 Si at 1.884, 1 Si at 1.889", "bader_charge_e": -2.89}, {"element": "Si", "height_ang": -2.21, "stacking": "cubic", "neighbours_ang": "3 C at 1.884, 1 C at 1.890", "bader_charge_e": 2.89}, {"element": "C", "height_ang": -0.32, "stacking": "cubic", "neighbours_ang": "3 Si at 1.884, 1 Si at 1.890", "bader_charge_e": -2.89}, {"element": "Si", "height_ang": 0.31, "stacking": "cubic", "neighbours_ang": "3 C at 1.884, 1 C at 1.889", "bader_charge_e": 2.89}, {"element": "C", "height_ang": 2.2, "stacking": "cubic", "neighbours_ang": "4 Si at 1.887", "bader_charge_e": -2.89}, {"element": "Si", "height_ang": 2.83, "stacking": "hexagonal", "neighbours_ang": "3 C at 1.886, 1 C at 1.894", "bader_charge_e": 2.89}, {"element": "C", "height_ang": 4.72, "stacking": "hexagonal", "neighbours_ang": "3 Si at 1.885, 1 Si at 1.894", "bader_charge_e": -2.89}, {"element": "Si", "height_ang": 5.35, "stacking": "hexagonal", "neighbours_ang": "3 C at 1.885, 1 C at 1.894", "bader_charge_e": 2.89}]}, "perfect_crystal_r2SCAN": {"space_group": "P6_3mc (186)", "unstrained_cell_to_which_the_indices_refer": {"a_ang": 3.078, "b_ang": 3.078, "c_ang": 10.076, "alpha": 90.0, "beta": 90.0, "gamma": 120.0}, "bulk_modulus_at_fixed_shape_and_sites_GPa": 227, "unstrained_gap_eV": 2.61, "atoms": [{"element": "C", "neighbours_ang": "3 Si at 1.883, 1 Si at 1.895", "bader_charge_e": -2.89}, {"element": "Si", "neighbours_ang": "3 C at 1.883, 1 C at 1.889", "bader_charge_e": 2.9}, {"element": "C", "neighbours_ang": "4 Si at 1.887", "bader_charge_e": -2.89}, {"element": "Si", "neighbours_ang": "3 C at 1.886, 1 C at 1.895", "bader_charge_e": 2.89}]}, "structure_r2SCAN": {"space_group": "P3m1 (156)", "cell_ang": [[3.078, 0.0, 0.0], [1.539, 2.665, 0.0], [0.0, 0.0, 52.899]], "atoms_ang": ["Si 0.000 0.000 0.002", "C 0.000 0.000 1.897", "Si 1.539 0.888 2.521", "C 1.539 0.888 4.409", "Si 3.078 1.777 5.041", "C 3.078 1.777 6.935", "Si 1.539 0.888 7.559", "C 1.539 0.888 9.448", "Si 0.000 0.000 10.079", "C 0.000 0.000 11.973", "Si 1.539 0.888 12.597", "C 1.539 0.888 14.486", "Si 3.078 1.777 15.117", "C 3.078 1.777 17.012", "Si 1.539 0.888 17.635", "C 1.539 0.888 19.524", "Si 0.000 0.000 20.155", "C 0.000 0.000 22.050", "Si 1.539 0.888 22.674", "C 1.539 0.888 24.563", "Si 3.078 1.777 25.189", "C 3.078 1.777 27.079", "Si 0.000 0.000 27.705", "C 0.000 0.000 29.594", "Si 1.539 0.888 30.225", "C 1.539 0.888 32.119", "Si 0.000 0.000 32.748", "C 0.000 0.000 34.643", "Si 1.539 0.888 35.267", "C 1.539 0.888 37.155", "Si 3.078 1.777 37.787", "C 3.078 1.777 39.681", "Si 1.539 0.888 40.305", "C 1.539 0.888 42.194", "Si 0.000 0.000 42.825", "C 0.000 0.000 44.720", "Si 1.539 0.888 45.343", "C 1.539 0.888 47.232", "Si 3.078 1.777 47.863", "C 3.078 1.777 49.758", "Si 1.539 0.888 50.382", "C 1.539 0.888 52.270"]}, "run_times": ["r²SCAN relaxation of the perfect crystal, in the DFT code (8 atoms): 12 s on 8 vCPUs (AMD EPYC).", "r²SCAN relaxation of a fault, with single points of it and of the perfect crystal, in the DFT code (42 atoms): 53 s on 16 vCPUs (AMD EPYC).", "HSE06 single points on r²SCAN's structures, in the DFT code (42 atoms): 421 s on 16 vCPUs (AMD EPYC).", "PBEsol search for the perfect crystal's volume, in the DFT code (8 atoms): 4 s on 8 vCPUs (AMD EPYC).", "PBEsol single points on r²SCAN's structures, in the DFT code (42 atoms): 21 s on 16 vCPUs (AMD EPYC).", "LDA search for the perfect crystal's volume, in the DFT code (8 atoms): 5 s on 8 vCPUs (AMD EPYC).", "LDA single points on r²SCAN's structures, in the DFT code (42 atoms): 21 s on 16 vCPUs (AMD EPYC).", "TASK single points on r²SCAN's structures, in the DFT code (42 atoms): 41 s on 16 vCPUs (AMD EPYC)."]}